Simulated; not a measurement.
{"material": "amorphous La₂Ti₂O₇ on InGaAs₂", "family": "amorphous insulators on silicon, germanium and other cubic channels", "design": {"channel": "InGaAs2", "host": "Ti", "guest": "La", "share": 0.5, "nitrogen": 0}, "what": "one periodic stack of amorphous La₂Ti₂O₇ and InGaAs₂(001), with two interfaces", "formula": "Ga24In24La24Ti24As40O96", "method": "A stack is periodic, with two abrupt interfaces on InGaAs₂(001), and has no native oxide, interlayer, hydrogen or fixed charge. Both of the channel's faces end in Ga and In. The insulator has just enough extra anions to take the electrons of the faces' cut bonds. The channel is an unstrained, ordered cell of eight atoms, and not a random alloy. The insulator was melted and quenched between the faces by the learned potential PET-MAD, with every mass set to 25 u, under restraints that keep the channel whole, its back bonds free of anions, the anions apart and the film unpolarised. Then r²SCAN relaxed it for up to about eight steps at one k-point, with the channel's inner planes held, and lined up the two sides by the potentials at their atoms. The insulator's edges are medians over 6 cells of the glass alone, which PET-MAD quenched and r²SCAN relaxed. They are from PBE0 with 1/ε∞ of exact exchange, in one snapshot of PET-MAD's zero-point and 300 K vibrations. The channel's edges are HSE06's at r²SCAN's lattice, with the valence edge raised as spin–orbit coupling raises r²SCAN's. The code is our DFT code, but for the channel's lattice and spin–orbit shift and the glass's ε∞, which are VASP's.", "check_against_measurements": {"summary": "This method failed its check, against internal photoemission from one group on 12 channels and photoemission from seven groups on silicon. Between channels, a change in the insulator's conduction edge over the channel's valence edge was 0.68 eV off (root mean square), where 0.5 was allowed and predicting no change gives 0.70. A change of insulator was 0.69 eV off for electrons, against 0.64, and 0.87 for holes, against 0.92. Without silica, both were about twice as far off as predicting no change. Against internal photoemission, the conduction edges of insulators other than silica lay 0.5 eV too low on silicon, on average, and 0.5 eV too high on germanium. Barriers for holes were 0.7 eV too high on average, and Al₂O₃'s and HfO₂'s on silicon 0.9 to 2.3 eV too high. Nine of the alloy channels weren't compared, SiGe among them. The channel's gap, which the barrier for electrons subtracts, is unchecked, as are the density, the permittivity and the bonds.", "properties": {}}, "caveats": ["The potential feels no long-range field, and it sets where the ions near the interface end up, and so the interface's dipole. Melting eight pairs again in r²SCAN moved their mean barriers by up to 0.7 eV, and the standard errors leave that out.", "A stack has a gap if r²SCAN gives it over 0.3 eV at its one k-point. The others are averaged in, and the mean is unsound if they are the majority.", "By our own rule, a cell is partly crystallised if its cations' strongest Bragg peak is over half a perfect crystal's. Glassy ones have 0.15 to 0.4 of it, and some lie between.", "The hybrid's gaps of these glasses can miss those of real films by about 2 eV either way. Silica's is 9.9 eV against a measured 8.9 (Afanas'ev and Stesmans, 2000)."], "this_stack": {"electron_barrier_ev": 2.035, "hole_barrier_ev": 2.532, "r2scan_gap_at_one_k_point_ev": 1.53}, "mean_of_all_stacks": {"electron_barrier_ev": 2.13, "hole_barrier_ev": 2.436, "percent_with_a_gap": 100.0}, "partly_crystallised": false, "strongest_bragg_peak_of_the_cations": 0.246, "mean_atom_of_the_channel_faces": {"bonds_to_insulator_anions": 2.188, "bonds_to_insulator_cations": 0.312, "bonds_along_the_face": 0.0, "share_with_under_four_bonds": 0.0}, "largest_force_left_ev_angstrom": 0.104, "quench_ps": 14.1, "structure_from_learned_potential": {"lattice_angstrom": [[11.782, 0.0, 0.0], [0.0, 11.782, 0.0], [0.0, 0.0, 31.841]], "sites_fractional": [["Ga", 0.0024, 0.0365, 0.4626], ["In", 0.2301, 0.2356, 0.4607], ["Ga", 0.0138, 0.5067, 0.4497], ["In", 0.1998, 0.7465, 0.4802], ["Ga", 0.5034, 0.0241, 0.4674], ["In", 0.7254, 0.222, 0.4564], ["Ga", 0.4583, 0.4884, 0.4556], ["In", 0.7483, 0.7361, 0.4645], ["As", 0.12, 0.3708, 0.4105], ["As", 0.3831, 0.1255, 0.4161], ["As", 0.1106, 0.8832, 0.4219], ["As", 0.365, 0.647, 0.4222], ["As", 0.6097, 0.38, 0.4176], ["As", 0.8797, 0.1284, 0.4111], ["As", 0.6099, 0.8737, 0.4231], ["As", 0.8807, 0.6287, 0.4119], ["Ga", 0.9982, 0.2515, 0.3672], ["In", 0.2494, 0.9965, 0.3711], ["Ga", 0.003, 0.7581, 0.3702], ["In", 0.2566, 0.5079, 0.3701], ["Ga", 0.4962, 0.2502, 0.3699], ["In", 0.7427, 0.9911, 0.3706], ["Ga", 0.4978, 0.7507, 0.3729], ["In", 0.7462, 0.4968, 0.3686], ["As", 0.1151, 0.125, 0.3238], ["As", 0.385, 0.375, 0.3238], ["As", 0.1151, 0.625, 0.3238], ["As", 0.385, 0.875, 0.3238], ["As", 0.6151, 0.125, 0.3238], ["As", 0.885, 0.375, 0.3238], ["As", 0.6151, 0.625, 0.3238], ["As", 0.885, 0.875, 0.3238], ["Ga", 0.0, 0.0, 0.2775], ["In", 0.25, 0.25, 0.2775], ["Ga", 0.0, 0.5, 0.2775], ["In", 0.25, 0.75, 0.2775], ["Ga", 0.5, 0.0, 0.2775], ["In", 0.75, 0.25, 0.2775], ["Ga", 0.5, 0.5, 0.2775], ["In", 0.75, 0.75, 0.2775], ["As", 0.1151, 0.375, 0.2313], ["As", 0.385, 0.125, 0.2313], ["As", 0.1151, 0.875, 0.2313], ["As", 0.385, 0.625, 0.2313], ["As", 0.6151, 0.375, 0.2313], ["As", 0.885, 0.125, 0.2313], ["As", 0.6151, 0.875, 0.2313], ["As", 0.885, 0.625, 0.2313], ["Ga", 0.0, 0.25, 0.185], ["In", 0.25, 0.0, 0.185], ["Ga", 0.0, 0.75, 0.185], ["In", 0.25, 0.5, 0.185], ["Ga", 0.5, 0.25, 0.185], ["In", 0.75, 0.0, 0.185], ["Ga", 0.5, 0.75, 0.185], ["In", 0.75, 0.5, 0.185], ["As", 0.1151, 0.125, 0.1388], ["As", 0.385, 0.375, 0.1388], ["As", 0.1151, 0.625, 0.1388], ["As", 0.385, 0.875, 0.1388], ["As", 0.6151, 0.125, 0.1388], ["As", 0.885, 0.375, 0.1388], ["As", 0.6151, 0.625, 0.1388], ["As", 0.885, 0.875, 0.1388], ["Ga", 0.001, 0.9986, 0.0914], ["In", 0.2508, 0.2477, 0.0933], ["Ga", 0.0042, 0.4957, 0.0914], ["In", 0.2497, 0.751, 0.0902], ["Ga", 0.501, 0.994, 0.0933], ["In", 0.7612, 0.2439, 0.0922], ["Ga", 0.5013, 0.4994, 0.0957], ["In", 0.7538, 0.7513, 0.0903], ["As", 0.1246, 0.3697, 0.043], ["As", 0.3799, 0.1143, 0.0479], ["As", 0.1358, 0.9011, 0.0451], ["As", 0.3879, 0.6115, 0.0476], ["As", 0.6268, 0.3841, 0.0523], ["As", 0.8845, 0.1178, 0.0413], ["As", 0.615, 0.8801, 0.0436], ["As", 0.8991, 0.6272, 0.0424], ["Ga", 0.0233, 0.2275, 0.9982], ["In", 0.2509, 0.0475, 0.9834], ["Ga", 0.019, 0.777, 0.0043], ["In", 0.2978, 0.454, 0.9991], ["Ga", 0.5079, 0.2447, 0.0153], ["In", 0.711, 0.0372, 0.9952], ["Ga", 0.5061, 0.7362, 0.0035], ["In", 0.7237, 0.5368, 0.0037], ["O", 0.06, 0.493, 0.7726], ["La", 0.8436, 0.8535, 0.6479], ["La", 0.5668, 0.335, 0.9264], ["O", 0.3811, 0.7984, 0.977], ["La", 0.9888, 0.2827, 0.5379], ["Ti", 0.8907, 0.2931, 0.9117], ["La", 0.959, 0.6595, 0.7401], ["O", 0.6694, 0.6606, 0.5174], ["O", 0.1673, 0.745, 0.6308], ["O", 0.0995, 0.0675, 0.6647], ["O", 0.7355, 0.4922, 0.9391], ["O", 0.8728, 0.7455, 0.5187], ["Ti", 0.3788, 0.3629, 0.5276], ["O", 0.5005, 0.289, 0.6521], ["O", 0.487, 0.9857, 0.764], ["O", 0.4902, 0.4942, 0.5139], ["La", 0.4635, 0.8851, 0.643], ["O", 0.2423, 0.0536, 0.759], ["Ti", 0.6573, 0.6035, 0.9115], ["O", 0.3121, 0.1656, 0.6887], ["O", 0.11, 0.5931, 0.8695], ["Ti", 0.3782, 0.0829, 0.7355], ["La", 0.2636, 0.6695, 0.6902], ["Ti", 0.038, 0.3945, 0.7215], ["O", 0.3902, 0.3085, 0.8892], ["O", 0.2987, 0.632, 0.8199], ["La", 0.3342, 0.1019, 0.5615], ["La", 0.3256, 0.4967, 0.8776], ["La", 0.675, 0.0027, 0.7298], ["Ti", 0.8933, 0.1503, 0.7834], ["O", 0.1077, 0.136, 0.9629], ["O", 0.7147, 0.7502, 0.8983], ["O", 0.6652, 0.2866, 0.7328], ["O", 0.3671, 0.1005, 0.9363], ["O", 0.6346, 0.0935, 0.4868], ["O", 0.7807, 0.2716, 0.5169], ["La", 0.7757, 0.8163, 0.8165], ["O", 0.2299, 0.9307, 0.5966], ["O", 0.2477, 0.265, 0.5277], ["O", 0.535, 0.144, 0.8654], ["O", 0.9178, 0.6544, 0.8183], ["O", 0.9088, 0.002, 0.5091], ["La", 0.7407, 0.0823, 0.8757], ["Ti", 0.2112, 0.5418, 0.783], ["O", 0.1297, 0.6997, 0.971], ["O", 0.079, 0.6162, 0.4861], ["O", 0.9414, 0.4532, 0.4968], ["O", 0.5234, 0.5359, 0.9006], ["O", 0.0185, 0.0699, 0.8063], ["Ti", 0.1444, 0.9115, 0.6533], ["O", 0.79, 0.2488, 0.8132], ["O", 0.9562, 0.4041, 0.8813], ["Ti", 0.3795, 0.1549, 0.8858], ["Ti", 0.9581, 0.6042, 0.5296], ["La", 0.8589, 0.2062, 0.6546], ["O", 0.2425, 0.1224, 0.8585], ["O", 0.7144, 0.5483, 0.8527], ["O", 0.5941, 0.4874, 0.5946], ["O", 0.1523, 0.7039, 0.7554], ["O", 0.0244, 0.2953, 0.6747], ["Ti", 0.6195, 0.3888, 0.6358], ["La", 0.3828, 0.3643, 0.7063], ["O", 0.0506, 0.5249, 0.6904], ["La", 0.887, 0.4355, 0.8139], ["O", 0.3558, 0.3746, 0.4683], ["Ti", 0.8326, 0.8362, 0.9228], ["O", 0.2684, 0.4703, 0.6538], ["O", 0.742, 0.967, 0.9358], ["O", 0.6758, 0.2527, 0.6108], ["O", 0.6123, 0.1807, 0.9776], ["La", 0.6164, 0.6793, 0.7013], ["O", 0.1202, 0.8282, 0.843], ["O", 0.8739, 0.4304, 0.7332], ["O", 0.4042, 0.0052, 0.51], ["O", 0.4325, 0.3496, 0.9808], ["O", 0.8947, 0.1716, 0.5856], ["O", 0.5851, 0.4746, 0.6877], ["O", 0.5224, 0.425, 0.8148], ["Ti", 0.1599, 0.7961, 0.5763], ["O", 0.1977, 0.9187, 0.9369], ["O", 0.7407, 0.2699, 0.9018], ["O", 0.4097, 0.2163, 0.7623], ["O", 0.9316, 0.154, 0.8934], ["O", 0.7516, 0.0236, 0.8044], ["O", 0.614, 0.6563, 0.9722], ["O", 1.0, 0.8833, 0.5978], ["La", 0.7206, 0.1054, 0.5553], ["O", 0.2409, 0.415, 0.8154], ["La", 0.9217, 0.5489, 0.6298], ["O", 0.365, 0.8577, 0.8177], ["O", 0.0854, 0.8494, 0.5239], ["O", 0.0313, 0.8525, 0.6879], ["Ti", 0.7024, 0.7613, 0.5638], ["O", 0.0357, 0.6536, 0.5726], ["O", 0.0645, 0.4179, 0.592], ["O", 0.9469, 0.3321, 0.9633], ["O", 0.1815, 0.311, 0.7251], ["O", 0.2715, 0.7288, 0.5429], ["O", 0.8282, 0.6782, 0.6855], ["O", 0.7753, 0.6993, 0.6065], ["La", 0.4354, 0.6261, 0.5756], ["O", 0.5146, 0.0612, 0.6019], ["Ti", 0.5713, 0.1434, 0.6441], ["O", 0.4719, 0.259, 0.5455], ["O", 0.4361, 0.758, 0.732], ["Ti", 0.2539, 0.7798, 0.948], ["O", 0.94, 0.695, 0.9085], ["O", 0.894, 0.9046, 0.8759], ["O", 0.6889, 0.5356, 0.7625], ["O", 0.9916, 0.2771, 0.7751], ["Ti", 0.6049, 0.5538, 0.8131], ["O", 0.7772, 0.903, 0.5695], ["O", 0.3049, 0.723, 0.8975], ["La", 0.6901, 0.4517, 0.53], ["O", 0.6451, 0.8233, 0.7598], ["O", 0.8594, 0.1098, 0.7304], ["O", 0.7723, 0.403, 0.6596], ["O", 0.5054, 0.0624, 0.6886], ["O", 0.9105, 0.8432, 0.9717], ["O", 0.0838, 0.1522, 0.4865], ["O", 0.8537, 0.5176, 0.5625], ["Ti", 0.2107, 0.4031, 0.6081], ["La", 0.0794, 0.0257, 0.8882], ["La", 0.581, 0.245, 0.8025], ["Ti", 0.1666, 0.203, 0.6726], ["Ti", 0.7199, 0.4197, 0.7191], ["O", 0.5587, 0.7894, 0.5805], ["O", 0.4348, 0.6906, 0.647], ["O", 0.3152, 0.4591, 0.5695], ["Ti", 0.0152, 0.7042, 0.8593], ["O", 0.216, 0.2479, 0.6195], ["O", 0.7125, 0.0717, 0.6558], ["O", 0.6442, 0.8533, 0.6726], ["Ti", 0.2698, 0.7669, 0.8437], ["O", 0.3062, 0.5242, 0.7398], ["O", 0.5457, 0.6962, 0.8124], ["O", 0.9108, 0.8413, 0.7669], ["La", 0.0372, 0.5295, 0.9386], ["Ti", 0.9407, 0.8821, 0.5431], ["La", 0.1808, 0.2245, 0.7963], ["O", 0.2253, 0.4848, 0.9406], ["Ti", 0.4851, 0.8233, 0.778], ["La", 0.0938, 0.9112, 0.7616], ["O", 0.2686, 0.894, 0.6844]]}, "structure_after_r2scan": {"lattice_angstrom": [[11.782, 0.0, 0.0], [0.0, 11.782, 0.0], [0.0, 0.0, 31.841]], "sites_fractional": [["Ga", 0.002, 0.0352, 0.4628], ["In", 0.2298, 0.2342, 0.461], ["Ga", 0.012, 0.5059, 0.4499], ["In", 0.1993, 0.7433, 0.4815], ["Ga", 0.5039, 0.0209, 0.4675], ["In", 0.7245, 0.2195, 0.4569], ["Ga", 0.4581, 0.4859, 0.4555], ["In", 0.7498, 0.7329, 0.465], ["As", 0.1179, 0.3693, 0.4108], ["As", 0.384, 0.1255, 0.4164], ["As", 0.1101, 0.8807, 0.4227], ["As", 0.3651, 0.6459, 0.4226], ["As", 0.6082, 0.3767, 0.4175], ["As", 0.8789, 0.1279, 0.4112], ["As", 0.6097, 0.8701, 0.4234], ["As", 0.881, 0.6287, 0.4117], ["Ga", 0.9972, 0.2506, 0.3673], ["In", 0.2487, 0.9956, 0.372], ["Ga", 0.0034, 0.7584, 0.3703], ["In", 0.2554, 0.5066, 0.3709], ["Ga", 0.4954, 0.2489, 0.3697], ["In", 0.7419, 0.9897, 0.3712], ["Ga", 0.497, 0.7489, 0.3728], ["In", 0.7458, 0.4957, 0.3692], ["As", 0.1151, 0.125, 0.3238], ["As", 0.385, 0.375, 0.3238], ["As", 0.1151, 0.625, 0.3238], ["As", 0.385, 0.875, 0.3238], ["As", 0.6151, 0.125, 0.3238], ["As", 0.885, 0.375, 0.3238], ["As", 0.6151, 0.625, 0.3238], ["As", 0.885, 0.875, 0.3238], ["Ga", 0.0, 0.0, 0.2775], ["In", 0.25, 0.25, 0.2775], ["Ga", 0.0, 0.5, 0.2775], ["In", 0.25, 0.75, 0.2775], ["Ga", 0.5, 0.0, 0.2775], ["In", 0.75, 0.25, 0.2775], ["Ga", 0.5, 0.5, 0.2775], ["In", 0.75, 0.75, 0.2775], ["As", 0.1151, 0.375, 0.2313], ["As", 0.385, 0.125, 0.2313], ["As", 0.1151, 0.875, 0.2313], ["As", 0.385, 0.625, 0.2313], ["As", 0.6151, 0.375, 0.2313], ["As", 0.885, 0.125, 0.2313], ["As", 0.6151, 0.875, 0.2313], ["As", 0.885, 0.625, 0.2313], ["Ga", 0.0, 0.25, 0.185], ["In", 0.25, 0.0, 0.185], ["Ga", 0.0, 0.75, 0.185], ["In", 0.25, 0.5, 0.185], ["Ga", 0.5, 0.25, 0.185], ["In", 0.75, 0.0, 0.185], ["Ga", 0.5, 0.75, 0.185], ["In", 0.75, 0.5, 0.185], ["As", 0.1151, 0.125, 0.1388], ["As", 0.385, 0.375, 0.1388], ["As", 0.1151, 0.625, 0.1388], ["As", 0.385, 0.875, 0.1388], ["As", 0.6151, 0.125, 0.1388], ["As", 0.885, 0.375, 0.1388], ["As", 0.6151, 0.625, 0.1388], ["As", 0.885, 0.875, 0.1388], ["Ga", 0.0029, 0.9966, 0.0907], ["In", 0.2512, 0.247, 0.0931], ["Ga", 0.0052, 0.4941, 0.0914], ["In", 0.2512, 0.7495, 0.0899], ["Ga", 0.5028, 0.9917, 0.0934], ["In", 0.7632, 0.2421, 0.0916], ["Ga", 0.5021, 0.4984, 0.0952], ["In", 0.7552, 0.7501, 0.0903], ["As", 0.1237, 0.3691, 0.0431], ["As", 0.3772, 0.1075, 0.0489], ["As", 0.1377, 0.898, 0.0444], ["As", 0.3874, 0.609, 0.0469], ["As", 0.6276, 0.3824, 0.0523], ["As", 0.8865, 0.1148, 0.0408], ["As", 0.6156, 0.8765, 0.0439], ["As", 0.9014, 0.6261, 0.0433], ["Ga", 0.0259, 0.2253, 0.9978], ["In", 0.2567, 0.0457, 0.9812], ["Ga", 0.0238, 0.7697, 0.0034], ["In", 0.2957, 0.4512, 0.9981], ["Ga", 0.5056, 0.2388, 0.0183], ["In", 0.7128, 0.0315, 0.9955], ["Ga", 0.5077, 0.7326, 0.0031], ["In", 0.7273, 0.5355, 0.0045], ["O", 0.0579, 0.4845, 0.7729], ["La", 0.8445, 0.8506, 0.6479], ["La", 0.5732, 0.3346, 0.933], ["O", 0.3843, 0.7956, 0.9758], ["La", 0.9907, 0.2825, 0.5381], ["Ti", 0.8872, 0.2855, 0.912], ["La", 0.9599, 0.6538, 0.7404], ["O", 0.6719, 0.657, 0.5179], ["O", 0.1685, 0.7414, 0.6321], ["O", 0.1051, 0.0603, 0.6669], ["O", 0.7367, 0.4846, 0.9403], ["O", 0.8761, 0.7427, 0.5182], ["Ti", 0.3787, 0.3604, 0.5272], ["O", 0.5015, 0.2843, 0.653], ["O", 0.4818, 0.9705, 0.7612], ["O", 0.4908, 0.4909, 0.5138], ["La", 0.4624, 0.8843, 0.6416], ["O", 0.2417, 0.0488, 0.7602], ["Ti", 0.6598, 0.5956, 0.9115], ["O", 0.3139, 0.1629, 0.6909], ["O", 0.1118, 0.5881, 0.8647], ["Ti", 0.3772, 0.0771, 0.7364], ["La", 0.269, 0.6617, 0.6911], ["Ti", 0.0363, 0.388, 0.7222], ["O", 0.4223, 0.2974, 0.8832], ["O", 0.3083, 0.6195, 0.8196], ["La", 0.3353, 0.0991, 0.5605], ["La", 0.3372, 0.4841, 0.8753], ["La", 0.6722, 0.9997, 0.73], ["Ti", 0.8892, 0.1419, 0.7847], ["O", 0.1133, 0.1359, 0.9635], ["O", 0.7195, 0.7406, 0.8979], ["O", 0.6533, 0.2899, 0.7383], ["O", 0.379, 0.0992, 0.9364], ["O", 0.6343, 0.0905, 0.4872], ["O", 0.7805, 0.2692, 0.5167], ["La", 0.7739, 0.8098, 0.8159], ["O", 0.2349, 0.9267, 0.5985], ["O", 0.247, 0.263, 0.5283], ["O", 0.5332, 0.1122, 0.8597], ["O", 0.9112, 0.646, 0.8181], ["O", 0.9099, 0.9993, 0.5092], ["La", 0.7385, 0.0725, 0.8747], ["Ti", 0.2095, 0.5352, 0.7841], ["O", 0.1354, 0.6939, 0.9704], ["O", 0.0801, 0.6113, 0.4871], ["O", 0.9383, 0.4518, 0.4966], ["O", 0.5238, 0.5292, 0.9048], ["O", 0.0186, 0.0626, 0.8077], ["Ti", 0.1497, 0.905, 0.6554], ["O", 0.7863, 0.2394, 0.8152], ["O", 0.9536, 0.3947, 0.8806], ["Ti", 0.389, 0.1432, 0.8842], ["Ti", 0.9586, 0.6012, 0.5302], ["La", 0.8571, 0.2061, 0.6551], ["O", 0.2458, 0.1201, 0.8601], ["O", 0.7083, 0.5318, 0.8536], ["O", 0.5932, 0.4851, 0.5951], ["O", 0.1548, 0.6943, 0.7593], ["O", 0.0252, 0.2879, 0.675], ["Ti", 0.6183, 0.3853, 0.6363], ["La", 0.3861, 0.3562, 0.7087], ["O", 0.0487, 0.5178, 0.6907], ["La", 0.8845, 0.4268, 0.8134], ["O", 0.3528, 0.3746, 0.4682], ["Ti", 0.8331, 0.83, 0.9229], ["O", 0.2719, 0.4655, 0.6549], ["O", 0.7411, 0.9593, 0.9363], ["O", 0.6751, 0.2511, 0.61], ["O", 0.6132, 0.1756, 0.9817], ["La", 0.618, 0.6768, 0.6989], ["O", 0.119, 0.8225, 0.8425], ["O", 0.8712, 0.418, 0.7334], ["O", 0.4021, 0.9987, 0.5089], ["O", 0.4272, 0.3407, 0.9832], ["O", 0.8968, 0.1721, 0.5857], ["O", 0.5826, 0.4714, 0.6885], ["O", 0.5072, 0.4407, 0.813], ["Ti", 0.1614, 0.7943, 0.5776], ["O", 0.2015, 0.9166, 0.936], ["O", 0.7355, 0.2592, 0.903], ["O", 0.4125, 0.2077, 0.765], ["O", 0.9308, 0.1465, 0.8952], ["O", 0.7585, 0.0144, 0.8041], ["O", 0.6187, 0.6539, 0.9732], ["O", 0.0006, 0.8798, 0.5976], ["La", 0.7238, 0.1024, 0.5558], ["O", 0.2386, 0.4055, 0.8165], ["La", 0.9231, 0.5451, 0.6303], ["O", 0.3628, 0.8458, 0.817], ["O", 0.089, 0.8463, 0.5245], ["O", 0.0352, 0.846, 0.6893], ["Ti", 0.7029, 0.7599, 0.5637], ["O", 0.035, 0.6517, 0.5735], ["O", 0.0679, 0.4147, 0.593], ["O", 0.9474, 0.3279, 0.9628], ["O", 0.1792, 0.3038, 0.7259], ["O", 0.2717, 0.7242, 0.5445], ["O", 0.8302, 0.6751, 0.6851], ["O", 0.7746, 0.6968, 0.6065], ["La", 0.4373, 0.6226, 0.5753], ["O", 0.5151, 0.058, 0.601], ["Ti", 0.5719, 0.14, 0.6435], ["O", 0.4712, 0.2547, 0.5443], ["O", 0.4401, 0.7345, 0.7349], ["Ti", 0.2568, 0.7766, 0.9467], ["O", 0.9462, 0.6873, 0.9078], ["O", 0.893, 0.8977, 0.876], ["O", 0.6926, 0.5368, 0.7628], ["O", 0.9891, 0.2694, 0.7771], ["Ti", 0.6058, 0.5566, 0.8124], ["O", 0.7783, 0.9009, 0.5691], ["O", 0.3038, 0.7164, 0.8965], ["La", 0.691, 0.4477, 0.5311], ["O", 0.646, 0.8174, 0.758], ["O", 0.8552, 0.1081, 0.7311], ["O", 0.7689, 0.3986, 0.6608], ["O", 0.5052, 0.0595, 0.6877], ["O", 0.9144, 0.8357, 0.9712], ["O", 0.0841, 0.1503, 0.4866], ["O", 0.8559, 0.5122, 0.5634], ["Ti", 0.2144, 0.3982, 0.6091], ["La", 0.0796, 0.0191, 0.8862], ["La", 0.5706, 0.2568, 0.8092], ["Ti", 0.1669, 0.1985, 0.6736], ["Ti", 0.7151, 0.4166, 0.7207], ["O", 0.5588, 0.7873, 0.5799], ["O", 0.4375, 0.689, 0.6469], ["O", 0.3188, 0.4544, 0.5703], ["Ti", 0.0134, 0.6984, 0.8573], ["O", 0.2195, 0.2436, 0.6208], ["O", 0.714, 0.0701, 0.6557], ["O", 0.6449, 0.8523, 0.6713], ["Ti", 0.2674, 0.7539, 0.8421], ["O", 0.3009, 0.514, 0.7403], ["O", 0.5596, 0.7031, 0.8171], ["O", 0.9146, 0.8339, 0.7677], ["La", 0.0436, 0.5205, 0.9345], ["Ti", 0.943, 0.8786, 0.5429], ["La", 0.1782, 0.218, 0.7969], ["O", 0.2302, 0.4731, 0.9381], ["Ti", 0.487, 0.814, 0.7781], ["La", 0.0951, 0.9059, 0.7627], ["O", 0.2737, 0.8869, 0.6866]]}, "definitions": "The barrier for holes is the channel's valence edge less the insulator's, and that for electrons is the insulator's conduction edge less the channel's. By our own rule, the glass's valence edge passes over one filled level for every 20 anions, which in oxides usually puts it 0.2 to 0.7 eV under the highest, and with nitrogen can put it further. Its conduction edge passes over up to as many empty levels that are spread over fewer than ten atoms.", "run_times": ["r²SCAN and HSE06 on the channel's crystal in our DFT code (8 atoms): 279 s on 16 vCPUs (AMD EPYC).", "melt, quench and vibrations of the glass with PET-MAD, 6 runs (99 atoms): 1,944 to 2,293 s each on 4 vCPUs (AMD EPYC).", "r²SCAN relaxation of the glass in our DFT code, 6 runs (99 atoms): 175 to 718 s each on 16 vCPUs (AMD EPYC, Intel Xeon).", "levels of the glass in our DFT code, once with HSE06 and twice with dielectric-dependent PBE0, 6 runs (99 atoms): 275 to 429 s each on 16 vCPUs (AMD EPYC, Intel Xeon).", "melt and quench of the insulator on the channel with PET-MAD, 10 runs (232 atoms): 532 to 1,101 s each on 16 vCPUs (AMD EPYC, Intel Xeon).", "r²SCAN relaxation of the stack in our DFT code, 10 runs (232 atoms): 402 to 1,232 s each on 16 vCPUs (AMD EPYC, Intel Xeon)."]}